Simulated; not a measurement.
{"formula": "NiPt4", "space_group": "I4/m", "property": "magnetic ground state among collinear orders", "method": {"name": "r²SCAN", "program": "dft", "known_error": "On metals of V to Ni other than oxides and halides in our tests, it told rightly whether a magnet has a net moment or is an antiferromagnet in 82 of 96, made strong magnets' net moments 14% too large on average, and gave moments to 13 of 22 that have no magnetic order. Its competing phases and elements may have used one too. Put on one zero, their energies agreed within 0.13 meV per atom in nine of ten, but about one magnetic run in fifty ended in another state."}, "notes": ["The moments are spins alone, and a site's is that within a sphere whose radius is about 0.4 of its atom's shortest bond.", "The values with spin–orbit coupling rest on a further run, with no atom moved and the spins started along c. All the others leave it out.", "Moments that are too large can reverse the polarisation's sign, as they do in iron.", "In our tests r²SCAN made most magnetic metals' net moments too large, a few by over half. A weak moment can be several times too large, and even a large one may not be real."], "caution": "Some of these results are doubtful; see the notes after them.", "values": {"magnetic_order": "ferromagnetic", "kind_of_order_is_decided_in_this_method": true, "net_moment_μB_per_formula_unit": 2.49, "magnetisation_T": 0.4, "site_moments_μB": {"Ni": 1.05, "Pt": 0.39}, "spin_polarisation_at_fermi_level_percent": -43, "with_spin_orbit": {"sizes_of_spin_moments_μB": {"Ni": 1.01, "Pt": 0.32}, "net_spin_moment_μB_per_formula_unit": 2.17}, "without_it_on_the_same_k_points": {"sizes_of_spin_moments_μB": {"Ni": 1.06, "Pt": 0.41}, "net_spin_moment_μB_per_formula_unit": 2.58}, "list_of_orders": [{"order": "parallel spins", "energy_meV_per_magnetic_atom": 0}, {"order": "spins opposed in none of the Ni–Ni pairs at 3.88 Å, half at 4.74 Å and all at 6.12 Å (0.1 μB on Pt)", "energy_meV_per_magnetic_atom": 49}, {"order": "spins opposed in all of the Ni–Ni pairs at 3.88 Å, half at 4.74 Å and half at 6.12 Å (no moment on Pt)", "energy_meV_per_magnetic_atom": 60}, {"order": "spins opposed in none of the Ni–Ni pairs at 3.88 Å, all at 4.74 Å and none at 6.12 Å (no moment on Pt)", "energy_meV_per_magnetic_atom": 72}]}, "structure": {"cell": {"a": 6.119, "c": 3.883}, "sites": [["Ni", "2a", 0, 0, 0], ["Pt", "8h", 0.2023, 0.3963, 0]], "relaxed_in": "r²SCAN", "starting_structure": "a calculated one from the Alexandria database"}, "ground_state": {"method": "r²SCAN", "program": "dft", "energy_above_hull_meV_per_atom": 33}, "notes_on_the_results": {"notes": ["By their coarse meshes of k-points, the list's energies can be several meV off.", "The polarisation is averaged over about 0.1 eV, and is negative since it favours the minority spin.", "This is the lowest state found from 11 collinear starts. The list's distances and energies, per Ni, are from rougher runs with fewer k-points, on the structure relaxed from parallel spins. With the two compared states relaxed and with the full k-points, the best other state lies 31 meV per Ni higher. The list leaves out further states, from +83 up."]}}